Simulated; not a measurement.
{"formula": "Zr4RhCu", "space_group": "Cmmm", "property": "optical response and colour of a metal", "method": {"name": "r²SCAN", "program": "dft", "known_error": "In our tests on 21 metals, its reflectance near 633 nm missed the measured one by 4 percentage points in the median, but by 19 to 28 in copper, TiN and AuAl₂, and in an earlier test by 38 in VN."}, "notes": ["The spectrum is that of independent particles, without local fields or spin–orbit coupling. The free electrons' damping isn't calculated, but taken as 0.1 eV. The transitions between bands are smeared by 0.1 eV, and their lifetimes, which would smooth peaks and dips, are left out.", "A reflectance is a flat surface's at normal incidence, and the colour is that of its mirror reflection in daylight. They and ε are means over polarisations. The film is free-standing and has that mean ε, and the sunlight is AM1.5G. The sphere is far smaller than the wavelength, and a value for a range is a mean over photon energy.", "The lowest plasmon is taken as the first energy at which ε₁ rises through zero with an ε₂ under 2, or under 5 if that zero is sharp. The strongest peak of energy loss can lie far higher. Over 8 eV ε₁ often grazes zero, so the plasmon can be many eV wide, and another zero could have counted. Its energy hasn't been tested against measurement."], "caution": "The crystal's structure or ground state is in some doubt; see the notes after the results.", "values": {"unscreened_plasma_energy_of_free_electrons_eV": 3.54, "least_unscreened_plasma_energy_over_polarisations_eV": 3.28, "polarisation_of_plasmon_and_onset": "along b", "lowest_plasmon_eV": 14.93, "interband_onset_eV": null, "reflectance_percent": {"450 nm": 59, "550 nm": 61, "633 nm": 63, "650 nm": 63}, "permittivity_at_633_nm": {"ε1": -5.0, "ε2": 30}, "interband_ε2": {"0.5 eV": 73, "0.75 eV": 64, "1 eV": 49, "1.25 eV": 42, "1.5 eV": 34, "2 eV": 29, "3 eV": 13, "5 eV": 11}, "plasmonic_quality_−ε1/ε2_at_633_nm": 0.17, "colour_CIELAB": {"L*": 83, "a*": 1, "b*": 2, "C*": 3}, "sunlight_absorbed_by_an_opaque_piece_percent": 37, "daylight_through_a_10_nm_film_percent": 18, "width_of_hyperbolic_range_eV": 0.0, "absorption_of_a_small_sphere_in_water_um2_per_um3": {"400 to 700 nm": 14, "700 to 1350 nm": 3.8}, "mean_interband_ε2_from_800_to_2500_nm": 51}, "structure": {"cell": {"a": 4.627, "b": 10.783, "c": 4.641}, "sites": [["Zr", "4i", 0, 0.3466, 0], ["Zr", "4j", 0, 0.1538, 0.5], ["Rh", "2a", 0, 0, 0], ["Cu", "2c", 0.5, 0, 0.5]], "relaxed_in": "r²SCAN", "starting_structure": "a calculated one from the Open Quantum Materials Database"}, "ground_state": {"method": "r²SCAN", "program": "dft", "energy_above_hull_meV_per_atom": 15, "magnetic_order": "none"}, "notes_on_the_results": {"notes": ["The free electrons' plasma energy is 3.54 eV (3.3 along a, 3.7 along b and 3.6 along c). The plasmon is given for light polarised along b, where the crystal conducts best. That polarisation's ε₁ first rises through zero at 0.54 eV, but with an ε₂ of 86 that is too damped to count as a plasmon. The lowest zero that is sharp, or has little loss, is the plasmon at 14.93 eV.", "For light polarised along b, the ε₂ of the transitions between bands is already over 1 at 0.3 eV, the lowest energy that is looked at, so no onset is given. A clear window, in which it stays under 1 just above the plasmon, is looked for only where the plasmon lies under 5 eV.", "At 633 nm, depending on the polarisation, it reflects 62% along a, 64% along b and 64% along c, a contrast of 2 points.", "The absorption of a small sphere of it in water has no strong, clear peak between 0.5 and 5 eV, but rises to 49 μm² per μm³ by 5 eV. The sphere's plasmon needs ε₁ near −3.5 and a small ε₂.", "From 3.26 eV to 4.34 eV, ε₁ is negative for one polarisation and positive for another, and that is the widest of several such stretches. But to count as hyperbolic it has to be larger in size than ε₂ in both, and no such range is 0.05 eV wide. Within that stretch it comes nearest at 3.98 eV, where ε is −1.2 + 11i along a, 1.2 + 11i along b and −0.52 + 11i along c.", "The remaining notes are on the crystal's structure and ground state.", "The crystal lies 15 meV per atom above another structure of this formula, one from our own calculations in space group P4/nbm."]}, "run_times": {"this_property": ["r²SCAN single point with independent-particle optics (6 atoms, 480 k-points, 240-point k-mesh for the optics, 102 bands, k·p interpolation between the k-points): 64 s on 4 vCPUs (AMD EPYC)."]}}